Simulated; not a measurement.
{"formula": "Sr6SnO8", "space_group": "Fm-3m", "property": "point defect", "of": {"defect": "F on O's site", "site": ["O", "24e", 0.2105, 0, 0]}, "method": {"name": "r²SCAN supercell at one k-point, searched from several starting structures in PBEsol, corrected for its size, and set against HSE06's band edges", "program": "VASP 6.6.1, with our DFT code for the band edges and the permittivity, and pydefect 0.10.1 for the correction"}, "notes": ["The remaining notes are on the crystal's structure and ground state.", "The gap in r²SCAN is typically 20 to 30% too narrow, by our tests."], "caution": "Some of these results are doubtful; see the notes after them.", "values": {"host_band_gap_eV": 3.97, "stable_charges": null, "transition_levels": [{"charges": "+1/0", "above_valence_band_eV": null, "below_conduction_band_eV": null}, {"charges": "0/-1", "above_valence_band_eV": null, "below_conduction_band_eV": null}], "formation_energy_with_fermi_level_at_valence_band_top_eV": {"+1": -2.44, "0": null, "-1": 4.85}, "formation_energy_with_fermi_level_in_mid_gap_eV": -0.46, "growth_for_these_energies": {"favours_the_defect": "most", "chemical_potentials_from_elements_at_0_K_eV": {"F": -5.03, "O": -3.3}, "in_equilibrium_with": ["the phases into which the crystal would decompose, in its place", "elemental Sn", "solid Sr₂SnO₄ from the Materials Project", "solid SrF₂ from the Materials Project"]}, "unpaired_electrons": {"+1": 0, "0": 1, "-1": 0}}, "structure": {"cell": {"a": 10.135}, "sites": [["Sr", "24d", 0, 0.25, 0.25], ["Sn", "4a", 0, 0, 0], ["O", "8c", 0.25, 0.25, 0.25], ["O", "24e", 0.2105, 0, 0]], "relaxed_in": "r²SCAN", "starting_structure": "a calculated one, made by putting other elements into a structure from the Materials Project or the Crystallography Open Database and relaxing it with the learned potential PET-OMat"}, "ground_state": {"method": "r²SCAN", "program": "our DFT code", "energy_above_hull_meV_per_atom": 31, "magnetic_order": "none"}, "notes_on_the_results": {"notes": ["Charges from +1 to −1 were calculated, in a supercell of 60 atoms whose images lie 10.1 Å apart. There, at one mean-value k-point, away from Γ, VASP relaxed 13 defect structures with PBEsol, and then, with r²SCAN, the best at each charge that the defect held. A relaxation stops, often at its first step in the second functional, once it is predicted to gain under 4 meV more in the first or 8 meV in the second, and that gain is counted. One that runs out of steps may have up to 50 meV left. The size correction (after Kumagai and Oba) uses a static permittivity of 12.1. Of two sites it is on the one that is lowest at a charge of +1, by 0.31 eV in PBEsol. Its other charges were started only there, and on another site its levels may differ.", "Aligned by the mean electrostatic potential, HSE06's valence-band top lies 0.79 eV below r²SCAN's, and its conduction-band bottom 0.28 eV above r²SCAN's, whose gap is 2.90 eV with the supercell's settings. These values leave out spin–orbit coupling, which hardly changes the ground state's gap. Unless it is said below, a deep level stays put while those edges move, so its depth changes by that edge's shift.", "The charges' crossing (+1/−1) lies 3.64 eV above the valence-band top.", "At a charge of +1, it has 4 Sr at 2.60 Å and 1 Sn at 2.68 Å, where O had 1 Sn at 2.13 Å and 4 Sr at 2.57 Å, and lies 0.3 Å off the site. At a charge of −1, it has 4 Sr at 2.64 to 2.68 Å, where O had 1 Sn at 2.13 Å and 4 Sr at 2.57 Å (of which 1 Sn is now 3.29 Å away), and lies 1.2 Å off the site. At a charge of 0 the defect has the localised electron. 37% of its orbital is on one Sn, with 51% in all on four O nearby. The Sn's 5 bonds to O, of 2.05 to 2.09 Å, lengthen by between 0.02 and 0.15 Å. Farther out, one F at 2.68 Å moves most, by 0.61 Å outwards.", "These energies put the crystal 31 meV per atom above its competing phases of other formulas, so it is taken as level with them, which narrows the chemical potentials' range or fixes them.", "The following capture's numbers are only for information, and aren't settled, since the energy of one of its two charges isn't. At a charge of 0 the defect can capture a hole from the valence-band top, which frees 3.32 eV. The atoms then move, by 3.3 amu^½ Å in mass-weighted distance, and give 1.67 eV to phonons, so the emission peaks at 1.65 eV. Of that relaxation, 0.40 eV is the correction for the cell's size, mostly for the ions' polarisation beyond it. The motion and its forces are only those within the cell. By the forces that set off that motion, the phonons' mean energy is 44 meV, and so the Huang–Rhys factor is 38. That makes the band 0.64 eV wide at half its height in the cold, and 0.77 eV at 300 K. The two states' parabolas cross 0.41 eV up, which is the classical barrier to capture without light. Any error in HSE06's gap passes into these energies.", "At a charge of 0 the electron is loosely trapped. In our tests such ones came out up to 1.1 eV deeper than in HSE06, so that charge's energy and levels aren't settled.", "These numbers aren't settled, and are only for information. The charges that came out stable are +1, 0 and −1. With the Fermi level at the valence-band top, the formation energy came out at 0.88 eV at a charge of 0. A localised carrier's energy is from an orbital of the distorted cell without it, and moves with its band edge from r²SCAN to HSE06. Counted from the valence-band top, the runs put the level (+1/0) at 3.32 eV and the level (0/−1) at 3.97 eV.", "F₂ and O₂ are taken as no richer than at 1000 K and 1 bar, and all else is at 0 K. With the Fermi level less than 2.44 eV above the valence-band top its energy is below zero, so it would form until it had pushed the Fermi level back. The supercell's shape and volume were held, and the strain around this F reaches its images, so the formation energies may be too high or too low.", "Only the nearest neighbours are listed, so longer bonds may be left out. HSE06 often makes so wide a gap too narrow, by a few tenths of an eV or, in the widest, by over 2 eV, so levels may lie further from one edge or both than is given, and one just inside the true gap may be missed. The edges' error also passes into the formation energies of charged states, and of those with a shallow or localised carrier."], "on_the_method": {"known_error": "Twenty donors' levels were 0.15 eV from measured ones on average, but the seven deeper than 0.1 eV were 0.4 off and the worst 1.4; formation energies were 0.5 eV off for Schottky and Frenkel pairs, nearly all in halides, and a like calculation of neutral oxygen vacancies was 0.8 eV off."}}, "run_times": {"this_property": ["Our DFT code, r²SCAN single point (15 atoms, 4×4×4 k-mesh): 11 s on 4 vCPUs (Intel Xeon 6975P-C).", "Our DFT code, HSE06 single point (15 atoms, 4×4×4 k-mesh): 19 s on 16 vCPUs (Intel Xeon 6975P-C).", "Our DFT code, r²SCAN single point with band energies (15 atoms, 4×4×4 k-mesh, bands at 4 k-points): 7 s on 4 vCPUs (Intel Xeon Platinum 8488C).", "Our DFT code, r²SCAN DFPT Γ-point phonons, permittivity and Born charges with their ground state (15 atoms, 4×4×4 k-mesh, further k-points of its own for the field's response): 35 s on 16 vCPUs (AMD EPYC).", "pydefect, finite-size charge corrections, 16 runs: 1 to 2 s each on 4 vCPUs (AMD EPYC), summing to 29 s.", "Its runs, timed or not, include those on the perfect crystal, and any on an element, but not those behind its hull of competing phases."]}}